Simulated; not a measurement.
{"material": "I4/mmm TiAl₃(001) on P4₂/n Hf₃Ge(100)", "family": "joints between two conductors", "design": {"substrate": "Hf3Ge", "film": "TiAl3", "fit": 1}, "method": "One abrupt interface between two stoichiometric slabs in vacuum, at 0 K, with the film strained to the substrate. Indices are on the axes of each space group's standard setting. Each crystal was relaxed beforehand in r²SCAN+rVV10 in VASP. The learned potential PET-MAD ranked its faces and endings, and with D3 chose the arrangement, and but for magnetic metals and some other magnets set the film's thinning and inner displacements and each slab's far face, which DFT holds as they are. r²SCAN+rVV10 in our DFT code (PAW, 480 eV, dipole correction) relaxed up to 6 Å on each side of the interface, and the same atoms of each slab alone, for up to three pairs of endings. The values are those of the pair with the highest work of separation less the cost of its two cuts, which is the potential's less what the bare slabs gain in DFT.", "check_against_measurements": {"summary": "The works were compared with published values for 30 pairs. The 6 pairs of solid elements, whose values rest on estimated surface energies, were 0.27 J/m² off (root mean square), but the 24 of a metal on a carbide, nitride or boride, mostly measured as liquid drops and then raised by 28% (the median by which the solid metals' calculated surface energies exceed their liquids' measured surface tensions), were 1.3 J/m² too high on average, and their differences hardly beat predicting none (1.15 against 1.26 J/m²). The work functions of 41 faces, nearly all of elements, were 0.31 eV off, and 0.11 eV too low on average. Works between other compounds, and the distance, are unchecked. About a fifth of the library was added after this comparison: most of its magnets, ordered alloys and semimetals, every crystal of over 24 atoms, and those with Pr, Nd or a noble gas.", "properties": {"work of separation": {"bar": "missed, with an error in a change of 1.18 J/m², against a bar of 0.45 and 1.44 for predicting no change", "least_change_taken_as_resolved": "1.45 J/m²"}, "contact potential": {"bar": "missed, with an error in a change of 0.41 eV, against a bar of 0.30 and 0.82 for predicting no change", "least_change_taken_as_resolved": "0.45 eV"}}}, "warnings": ["Only those faces of Hf₃Ge that have small cells were tried, so it may have one of lower energy.", "Nothing tests how far the two crystals would react in time, or whether this interface could be grown. Other faces, endings or oxygen contents can give very different values."], "substrate": {"formula": "Hf3Ge", "space_group": "P4_2/n", "lattice_lengths_A": [10.888, 10.888, 5.394], "face": "(100)", "cells_in_the_ending": 1, "outer_planes_before_relaxing": "HfGe, Hf₂ at 0.7 Å, Hf at 1.2 Å, HfGe at 1.8 Å", "on_the_relaxed_bare_face": "each element's outermost atom lies at a depth of 0.0 Å for Ge and 0.1 Å for Hf", "bare_work_function_eV": 3.71}, "film": {"formula": "TiAl3", "space_group": "I4/mmm", "lattice_lengths_A": [3.816, 3.816, 8.548], "face": "(001)", "cells_in_the_ending": 1, "outer_planes_before_relaxing": "TiAl, Al₂ at 2.1 Å", "on_the_relaxed_bare_face": "each element's outermost atom lies at a depth of 0.0 Å for Al and 0.1 Å for Ti", "note": "The lattice lengths are the unstrained crystal's, and the bare levels the strained film's.", "bare_work_function_eV": 4.33}, "fit": "4 cells of TiAl₃(001) on 1 of Hf₃Ge(100), with [110] along [001], in 58.7 Å² and 96 atoms; the film is strained by +0.9% and −0.1% in the plane and −0.1% along its normal", "values": {"work_of_separation_J_per_m2": 3.31, "shortest_distance_across_A": 2.57, "contact_potential_eV": 0.62}, "standard_errors": {"work_of_separation_J_per_m2": 0.12, "contact_potential_eV": 0.04, "shortest_distance_across_A": 0.05}, "definitions": {"work_of_separation_J_per_m2": "The energy to part the interface into two relaxed slabs, with the film still strained.", "shortest_distance_across_A": "The shortest distance between an atom of the substrate and one of the film.", "contact_potential_eV": "The film's work function less the substrate's, on the bare faces that join.", "standard_errors": "Rough allowances for tied endings, a field in a slab, charge in r²SCAN's bands or a semimetal's gap on the k-mesh. They aren't statistical, and leave out the method's own error."}, "search": ["the learned potential PET-MAD, with D3's dispersion, relaxed 48 placings of 6 pairs of endings, and has a work of separation of 3.33 J/m² for this one", "Hf₃Ge ends, before relaxing and in one cell of its face, in HfGe, Hf₂ at 0.7 Å, Hf at 1.2 Å, HfGe at 1.8 Å", "TiAl₃ ends, before relaxing and in one cell of its face, in TiAl, Al₂ at 2.1 Å"], "other_endings": ["in the same DFT with Hf₃Ge ending in Hf₂, Hf at 0.6 Å, HfGe at 1.2 Å, Hf at 1.5 Å and TiAl₃ ending in Al₂, TiAl at 2.1 Å, which ranks 0.20 J/m² behind: contact potential +0.60 eV and work of separation 3.20 J/m², with a bare work function of 3.65 eV for Hf₃Ge, a bare work function of 4.24 eV for TiAl₃ and Al–Hf nearest across (its joined cell's furthest atom, of Hf, moved 0.70 Å)", "in the same DFT with TiAl₃ ending in Al₂, TiAl at 2.1 Å, which ranks 0.26 J/m² behind: contact potential +0.53 eV and work of separation 3.07 J/m², with a bare work function of 4.24 eV for TiAl₃ and Al–Ge nearest across (its joined cell's furthest atom, of Hf, moved 0.82 Å)", "another pair of endings ties with the first, in this ranking or in the potential's alone, so its values could have come first"], "bonding": "shortest distance across 2.57 Å (Ti–Ge, the film's atom first); contacts within 1.17 times their covalent radii and 0.7 Å of both atoms' shortest: Ti–Ge 3.4 per nm² at 2.57–2.79 Å, Al–Hf 10.2 per nm² at 2.61–3.29 Å, Al–Ge 1.7 per nm² at 2.68 Å, Ti–Hf 15.3 per nm² at 2.91–3.43 Å", "structure": {"cell_A": [[5.394, 0.0, 0.0], [0.0, 10.888, 0.0], [0.0, 0.0, 40.96]], "symbols": "Hf Ge Hf Hf Hf Hf Ge Hf Hf Ge Hf Hf Hf Hf Ge Hf Hf Ge Hf Hf Hf Hf Ge Hf Hf Ge Hf Hf Hf Hf Ge Hf Hf Ge Hf Hf Hf Hf Ge Hf Hf Ge Hf Hf Hf Hf Ge Hf Al Al Ti Al Al Al Ti Al Al Al Ti Al Al Al Ti Al Al Al Ti Al Al Al Ti Al Al Al Ti Al Al Al Ti Al Al Al Ti Al Al Al Ti Al Al Al Ti Al Al Al Ti Al", "substrate_atoms": 48, "positions_from_the_learned_potential_A": [[4.06, 3.78, 6.62], [1.3, 3.27, 6.58], [2.41, 9.89, 7.36], [5.36, 0.94, 7.54], [1.45, 5.75, 7.81], [5.34, 8.52, 8.24], [4.18, 5.94, 8.24], [2.7, 1.97, 8.58], [0.02, 3.47, 9.31], [3.87, 10.47, 9.51], [2.66, 7.84, 9.63], [1.2, 10.62, 10.14], [2.8, 4.59, 10.47], [0.13, 6.59, 10.69], [1.56, 2.25, 11.25], [4.22, 1.55, 11.4], [4.2, 9.36, 11.98], [1.54, 8.67, 12.13], [0.14, 4.28, 12.58], [2.84, 6.34, 12.84], [1.2, 0.3, 13.21], [2.72, 3.09, 13.66], [3.85, 0.45, 13.9], [0.03, 7.42, 14.03], [2.67, 8.91, 14.77], [4.24, 5.0, 14.9], [5.37, 2.35, 15.14], [1.5, 5.15, 15.59], [5.25, 9.99, 15.96], [2.56, 1.16, 16.23], [1.16, 7.66, 16.68], [3.89, 6.97, 16.83], [3.84, 3.91, 17.4], [1.11, 3.22, 17.55], [2.62, 9.68, 18.04], [5.22, 0.85, 18.34], [1.52, 5.76, 18.68], [0.04, 8.5, 19.16], [4.22, 5.91, 19.32], [2.6, 1.88, 19.38], [5.34, 3.47, 20.1], [3.9, 10.31, 20.42], [2.84, 7.75, 20.94], [1.24, 10.47, 21.26], [2.82, 4.58, 21.36], [0.27, 6.44, 21.51], [1.36, 2.24, 21.94], [4.03, 1.59, 21.94], [0.82, 4.97, 34.38], [0.82, 7.69, 34.38], [2.17, 6.32, 32.35], [4.87, 6.33, 32.29], [0.83, 7.69, 30.21], [0.82, 4.96, 30.21], [4.89, 6.33, 28.08], [2.19, 6.33, 28.08], [0.88, 4.97, 25.95], [0.84, 7.7, 25.94], [2.2, 6.26, 23.75], [4.84, 6.38, 24.08], [0.82, 10.41, 34.38], [0.82, 2.25, 34.38], [2.17, 0.88, 32.35], [4.87, 0.88, 32.29], [0.83, 2.24, 30.21], [0.82, 10.41, 30.21], [4.85, 0.88, 28.08], [2.15, 0.88, 28.12], [0.82, 10.35, 26.02], [0.86, 2.3, 26.01], [2.1, 0.81, 23.97], [4.86, 0.83, 24.32], [3.52, 7.69, 34.38], [3.52, 10.41, 34.38], [4.87, 9.05, 32.35], [2.17, 9.05, 32.29], [3.52, 10.41, 30.21], [3.52, 7.69, 30.21], [2.16, 9.04, 28.07], [4.85, 9.04, 28.08], [3.49, 7.71, 25.91], [3.44, 10.33, 25.98], [4.64, 9.13, 23.43], [1.96, 8.95, 23.62], [3.52, 2.24, 34.38], [3.52, 4.97, 34.38], [4.87, 3.6, 32.35], [2.17, 3.6, 32.29], [3.52, 4.96, 30.21], [3.52, 2.24, 30.21], [2.19, 3.61, 28.1], [4.89, 3.62, 28.11], [3.51, 2.26, 26.06], [3.58, 4.97, 25.99], [5.11, 3.7, 23.64], [2.41, 3.54, 23.97]], "relaxed_positions_A": [[4.06, 3.78, 6.62], [1.3, 3.27, 6.58], [2.41, 9.89, 7.36], [5.36, 0.94, 7.54], [1.45, 5.75, 7.81], [5.34, 8.52, 8.24], [4.18, 5.94, 8.24], [2.7, 1.97, 8.58], [0.02, 3.47, 9.31], [3.87, 10.47, 9.51], [2.66, 7.84, 9.63], [1.2, 10.62, 10.14], [2.8, 4.59, 10.47], [0.13, 6.59, 10.69], [1.56, 2.25, 11.25], [4.22, 1.55, 11.4], [4.2, 9.36, 11.98], [1.54, 8.67, 12.13], [0.14, 4.28, 12.58], [2.84, 6.34, 12.84], [1.2, 0.3, 13.21], [2.72, 3.09, 13.66], [3.85, 0.45, 13.9], [0.03, 7.42, 14.03], [2.67, 8.91, 14.77], [4.24, 5.0, 14.9], [5.37, 2.35, 15.14], [1.5, 5.15, 15.59], [5.25, 9.99, 15.96], [2.56, 1.16, 16.23], [1.16, 7.66, 16.68], [3.89, 6.97, 16.83], [3.85, 3.91, 17.41], [1.11, 3.22, 17.56], [2.65, 9.69, 18.04], [5.23, 0.85, 18.35], [1.52, 5.76, 18.7], [0.06, 8.52, 19.15], [4.23, 5.93, 19.32], [2.61, 1.87, 19.39], [5.34, 3.46, 20.11], [3.91, 10.31, 20.45], [2.85, 7.75, 20.89], [1.23, 10.45, 21.27], [2.82, 4.59, 21.39], [0.31, 6.47, 21.5], [1.38, 2.23, 21.93], [4.08, 1.58, 21.96], [0.82, 4.99, 34.41], [0.82, 7.71, 34.41], [2.17, 6.35, 32.38], [4.87, 6.35, 32.32], [0.82, 7.71, 30.23], [0.82, 4.99, 30.23], [4.89, 6.35, 28.1], [2.19, 6.35, 28.1], [0.89, 4.99, 25.98], [0.85, 7.72, 25.98], [2.21, 6.28, 23.75], [4.86, 6.42, 24.08], [0.82, 10.43, 34.41], [0.82, 2.27, 34.41], [2.17, 0.9, 32.38], [4.87, 0.9, 32.32], [0.82, 2.27, 30.23], [0.82, 10.43, 30.23], [4.85, 0.9, 28.11], [2.15, 0.9, 28.14], [0.8, 10.37, 26.04], [0.85, 2.32, 26.04], [2.07, 0.82, 23.97], [4.83, 0.87, 24.35], [3.52, 7.71, 34.41], [3.52, 10.43, 34.41], [4.87, 9.07, 32.38], [2.17, 9.07, 32.32], [3.52, 10.43, 30.23], [3.52, 7.71, 30.23], [2.15, 9.06, 28.1], [4.85, 9.06, 28.1], [3.49, 7.73, 25.93], [3.42, 10.36, 26.01], [4.64, 9.19, 23.44], [1.96, 8.96, 23.66], [3.52, 2.27, 34.41], [3.52, 4.99, 34.41], [4.87, 3.63, 32.38], [2.17, 3.63, 32.32], [3.52, 4.99, 30.23], [3.52, 2.27, 30.23], [2.19, 3.64, 28.12], [4.89, 3.64, 28.13], [3.49, 2.28, 26.11], [3.58, 5.0, 26.01], [5.14, 3.74, 23.6], [2.43, 3.56, 24.01]], "largest_force_eV_per_A": 0.019}, "run_times": ["structure search with the learned potential PET-MAD and D3 (96 atoms): 300 s on 16 vCPUs (AMD EPYC).", "r²SCAN+rVV10 relaxation of a slab in our DFT code, 7 runs (48 to 96 atoms): 35 to 283 s each on 16 vCPUs (AMD EPYC, Intel Xeon).", "r²SCAN+rVV10 single point of a slab in our DFT code, 7 runs (48 to 96 atoms): 16 to 470 s each on 16 vCPUs (AMD EPYC)."]}